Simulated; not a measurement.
{"formula": "SrPd2S3", "space_group": "P4_12_12", "property": "band gap", "method": {"name": "HSE06, without phonons or spin–orbit coupling, but for the values that name the coupling", "program": "dft", "known_error": "In our tests on nine compounds of Pd, Pt or Ir without moments, none an oxide, fluoride or chloride, HSE06 missed the measured gap by 0.3 eV on average, either way."}, "notes": ["HSE06's band edges were sought on its k-mesh, at points where the ground state's bands lie at or near their edges, and where its own levels pointed to a narrower gap. So a place that symmetry doesn't fix is usually taken from those bands, and is only rough.", "Coordinates of k are in the reciprocal axes of the conventional cell."], "caution": "The crystal's structure or ground state is in some doubt; see the notes after the results.", "values": {"band_gap_eV": 1.9, "gap_type": "indirect", "valence_top_at": "Γ", "conduction_bottom_at": "near k = (0.41, 0.03, 0)", "least_direct_gap_eV": 2.18, "least_direct_gap_at": "near k = (0.33, 0, 0)", "band_gap_with_spin_orbit_eV": 1.9}, "structure": {"cell": {"a": 6.707, "c": 12.305}, "sites": [["Sr", "4a", 0.2234, 0.2234, 0], ["Pd", "8b", -0.0057, 0.2491, 0.3754], ["S", "4a", 0.7553, 0.7553, 0], ["S", "8b", 0.1853, 0.2447, 0.7552]], "relaxed_in": "r²SCAN", "starting_structure": "a guess, made by putting other elements into a known structure and scaling its cell"}, "ground_state": {"method": "r²SCAN", "program": "dft", "energy_above_hull_meV_per_atom": 97, "band_gap_eV": 1.11, "magnetic_order": "none"}, "notes_on_the_results": {"notes": ["Spin–orbit coupling doesn't change the gap in r²SCAN on this structure, and so is taken not to change HSE06's.", "The remaining notes are on the crystal's structure and ground state.", "The crystal's relaxation moved far from the starting structure."]}, "run_times": {"this_property": ["HSE06 single point with band energies (24 atoms, 32 k-points, bands at 2 k-points): 44 s on 32 vCPUs (AMD EPYC).", "r²SCAN+SOC single point with band energies (24 atoms, 16 k-points, with a search for the band edges over many further k-points): 2.4 min on 16 vCPUs (AMD EPYC).", "Together these used 61 vCPU-minutes.", "Of these, the runs added for a study of the band edges with spin–orbit coupling (methods run: r²SCAN+SOC) used 38 vCPU-minutes.", "A calculation may also rest on runs that weren't added for it."]}}